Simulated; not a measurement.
{"material": "amorphous Si₅₁Li₃₃B₁₆ oxide", "nominal_atomic_percent": {"B": 6.6, "Li": 13.61, "O": 58.76, "Si": 21.03}, "how_its_cells_were_made": "The learned potential PET-MAD-S 1.6 cooled 6 melts of about 99 atoms (starting temperature 3900 to 4200 K) at 110 to 120 K/ps, with its pressure corrected to DFT's, to 45% of their starting temperature, and then to 300 K in a few ps. VASP, in r²SCAN+rVV10 without spin, then relaxed each glass's atoms and volume at 0 K. Springs kept the hot anions from pairing. So fast a quench leaves more disorder than a real glass has, and the composition may really crystallise or unmix.", "cell": "Number 3 of 6. One cell's values scatter about the glass's.", "atoms_in_the_cell": {"B": 7, "Li": 13, "O": 59, "Si": 21}, "structure": {"method": "A learned potential's quench, last relaxed in r²SCAN+rVV10 by our DFT code.", "cubic_cell_side_angstrom": 10.935, "positions_angstrom": {"B": [[7.4, 4.94, 8.28], [10.57, 5.13, 1.71], [3.5, 5.64, 10.4], [10.67, 7.73, 1.62], [7.17, 3.67, 10.35], [8.61, 10.16, 8.34], [6.17, 1.85, 0.8]], "Li": [[1.64, 0.84, 7.68], [4.91, 4.28, 8.36], [10.09, 9.75, 3.4], [2.05, 0.5, 10.55], [4.1, 1.54, 8.2], [5.27, 1.79, 5.43], [5.49, 1.81, 3.04], [7.81, 1.68, 9.08], [5.49, 7.04, 7.42], [8.52, 1.3, 4.35], [10.31, 3.11, 8.51], [1.94, 4.95, 2.94], [3.33, 7.18, 5.05]], "O": [[0.16, 4.49, 5.79], [9.06, 3.47, 4.34], [6.23, 5.54, 8.27], [0.17, 10.66, 10.33], [2.52, 8.68, 8.32], [2.37, 10.88, 6.27], [2.61, 8.7, 1.73], [8.62, 10.85, 3.18], [2.03, 2.87, 2.57], [0.06, 10.26, 5.06], [2.61, 4.32, 6.84], [2.53, 6.61, 3.42], [4.55, 2.83, 9.38], [2.26, 8.93, 4.4], [4.9, 2.31, 1.0], [3.01, 0.26, 9.01], [6.95, 4.74, 0.21], [1.7, 2.63, 5.06], [9.22, 4.65, 1.49], [7.64, 3.79, 9.07], [6.7, 8.35, 3.76], [0.12, 1.74, 0.99], [6.84, 2.16, 4.39], [5.13, 7.93, 1.6], [6.91, 4.67, 5.37], [7.35, 10.72, 8.38], [1.37, 6.38, 7.85], [3.46, 5.4, 9.05], [3.29, 6.87, 10.9], [0.79, 2.53, 7.55], [9.63, 1.83, 9.55], [1.88, 0.46, 3.63], [0.31, 8.2, 2.81], [8.95, 8.8, 5.23], [0.15, 8.45, 6.95], [10.68, 6.48, 1.22], [2.4, 2.42, 0.06], [7.02, 2.36, 10.78], [9.01, 9.39, 9.38], [5.48, 1.06, 7.08], [7.1, 7.22, 6.11], [7.48, 6.72, 1.86], [4.07, 1.97, 4.06], [7.31, 9.33, 1.41], [8.86, 0.31, 0.57], [6.58, 0.89, 1.67], [10.93, 5.02, 3.17], [6.59, 9.77, 6.01], [6.99, 4.27, 2.78], [9.14, 5.98, 4.95], [3.78, 4.61, 0.32], [3.83, 6.64, 6.71], [3.98, 9.31, 10.5], [10.08, 8.73, 0.86], [5.0, 9.53, 8.09], [8.45, 5.27, 7.43], [9.39, 10.42, 7.24], [0.65, 4.35, 0.96], [0.34, 8.1, 9.57]], "Si": [[10.35, 9.19, 10.28], [7.9, 10.8, 1.78], [2.84, 5.76, 7.56], [10.13, 9.46, 6.16], [3.93, 3.04, 10.8], [10.13, 4.73, 4.53], [7.71, 5.13, 1.6], [7.4, 3.62, 4.22], [3.6, 9.72, 8.94], [2.52, 1.95, 3.85], [7.34, 8.59, 5.22], [6.64, 8.07, 2.15], [1.95, 8.03, 3.07], [7.9, 5.8, 5.99], [1.3, 3.45, 6.37], [6.04, 10.56, 7.35], [10.12, 1.02, 10.8], [3.79, 8.2, 0.73], [1.11, 7.94, 8.16], [1.25, 2.88, 1.15], [1.75, 10.41, 4.93]]}}, "density": {"method": "The volume that VASP's r²SCAN+rVV10 gave after the learned potential's quench.", "known_error": "It was 4% from the measured density (root mean square) in 45 oxide glasses and dense films.", "g_per_cm3": 2.16}, "thermal_conductivity": {"method": "Calculated by the harmonic theory of Allen and Feldman, in r²SCAN+rVV10 without spin, by our plane-wave PAW DFT code. That relaxed the cell's atoms again at its volume, to 0.003 eV/Å, and found its force constants by perturbation theory, at 500 eV and Γ. They were interpolated to 4×4×4 wavevectors, with the long-ranged forces of the Born charges. A mode's diffusivity sums its couplings to the others by the heat flux, and we gave that sum's delta function a Gaussian's standard deviation of 1.5 meV, which is four spacings of the lower half of the modes. The modes have Bose–Einstein statistics, and the structure is frozen at every temperature. Anharmonicity, the long free paths of sound waves, any electrons' heat and a film's interfaces are left out.", "known_error": "It usually reads low, and it failed its check on films. For about 55 bulk oxide glasses at room temperature, it gave a median 0.8 of the measured value, and 0.65 to 1.1 for eight in ten. About a quarter of those were measured as diffusivities, which we multiplied by our own heat capacities. For 19 oxide and nitride films the median was 0.8 too, but that range was 0.5 to 1.6, and it predicted the changes between one laboratory's films no better than assuming none. In–Zn and In–Ga–Zn oxides read 0.45 to 0.75, and no oxide of Hf or Zr could be checked. Other temperatures are nearly unchecked, and the cold values can be much lower still, as Si₃N₄'s was at 100 K.", "at_300_k_w_per_m_k": 0.913, "along_x_y_and_z_at_300_k_w_per_m_k": [0.918, 0.879, 0.942], "by_temperature_w_per_m_k": {"100 K": 0.45, "150 K": 0.627, "200 K": 0.753, "250 K": 0.845, "300 K": 0.913, "400 K": 1.01, "500 K": 1.06, "600 K": 1.1}}, "dielectric_response": {"method": "Perturbation theory in r²SCAN+rVV10 by our DFT code, on a shifted 2×2×2 mesh, with the ions' part from the harmonic modes at Γ. One soft mode can dominate that part in a cell.", "known_error": "These weren't themselves checked against measurements. In 356 oxide cells both constants were a median 2% above those of a method in VASP, whose static constant erred by about 25% against measured oxides. That one was 1.6 to 1.8 times too high for five of nine films with much La or Zr, and only 0.4 to 0.6 of the four highest measured constants, those of Nb₂O₅, SrTa₂O₆, LaLuO₃ and a bismuth borate.", "electronic_dielectric_constant": 2.23, "static_dielectric_constant": 4.88, "mean_born_charges_e": {"B": 2.24, "Li": 1.03, "O": -1.61, "Si": 3.14}}, "run_times": ["r²SCAN+rVV10 relaxation, perturbation theory with a field and Allen–Feldman sums in our DFT code (100 atoms): 372 s on 16 vCPUs (AMD EPYC)."]}